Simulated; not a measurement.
{"formula": "YMgNiZn", "space_group": "F-43m", "property": "orbital make-up of the electronic states", "method": {"name": "r²SCAN, with Löwdin's projections of the states", "program": "our DFT code", "known_error": "In our tests on 61 crystals, our DFT code and VASP agreed within 0.05 eV on a centre and 1 point on a share nine times in ten, but another choice of orbitals often changes a share by 10 to 60% of itself, and typically moves a centre by 0.1 eV, or by 0.3 for an early metal's d and 0.7 for a metal's p."}, "notes": ["Our DFT code projects the states on free atoms' orbitals, made orthogonal by Löwdin's method, and our own script averages over energy, so counts and shares are approximate.", "A shell's centre is the mean energy of the middle 80% of its filled states, over all its element's atoms, and its marks are the means around their 10% and 90% points. Its count includes its share of the bonds, so a formally empty shell has one too.", "In our tests against measurement (in arXiv:1505.05245 and arXiv:2007.11150), r²SCAN put the d states of Zn and Cd 1.6 to 3.2 eV too high.", "Energies are from the Fermi level, and states are counted down to −12 eV, or −17 for Y 4d and Zn 3d. A shell may have gaps between its marks, so its centre is a mean and needn't be a level. Weight in a distant band can pull a mark far out, and the centre too.", "Densities of states are of both spins, and are converged to about 5%, except beside narrow peaks and in dips. Those at the Fermi level are averaged over about 0.1 eV, so beside a steep edge they take in its tail.", "The rest of the states lies in shells that aren't named, such as most elements' outer s, or in no orbital, as between the atoms. Most metals' empty p shells aren't projected on, so their neighbours' counts and shares take in part of that weight.", "The d shell of Y is wide enough to take in part of the neighbours' states, so its weight in the filled states and at the Fermi level can be too high."], "caution": "The crystal's structure or ground state is in some doubt; see the notes after the results.", "values": {"filled_shells": {"Y 4d": {"electrons_per_atom": 2.9, "centre_eV": -1.91, "lower_mark_eV": -4.4, "upper_mark_eV": -0.3}, "Ni 3d": {"electrons_per_atom": 8.9, "centre_eV": -1.55, "lower_mark_eV": -2.2, "upper_mark_eV": -0.9}, "Zn 3d": {"electrons_per_atom": 9.9, "centre_eV": -7.41, "lower_mark_eV": -7.5, "upper_mark_eV": -7.4}}, "states_at_the_fermi_level_per_eV_per_atom": 0.53, "mean_states_per_eV_per_atom_in_ranges_from_the_fermi_level": {"−1.5 to 0 eV": 1.04, "−0.3 to 0 eV": 0.6, "0 to 0.3 eV": 0.59, "0 to 1.5 eV": 0.4}, "shares_at_the_fermi_level_percent": {"Y 4d": 40, "Ni 3d": 28, "Zn 3d": 1, "the rest": 32}, "states_at_the_fermi_level_per_eV_per_atom_of_its_element": {"Y 4d": 0.84, "Ni 3d": 0.59, "Zn 3d": 0.011}}, "structure": {"cell": {"a": 6.619}, "sites": [["Y", "4a", 0, 0, 0], ["Mg", "4b", 0.5, 0.5, 0.5], ["Ni", "4c", 0.25, 0.25, 0.25], ["Zn", "4d", 0.75, 0.75, 0.75]], "relaxed_in": "r²SCAN", "starting_structure": "a calculated one from the Alexandria database"}, "ground_state": {"method": "r²SCAN", "program": "our DFT code", "energy_above_hull_meV_per_atom": 99, "magnetic_order": "antiferromagnetic"}, "notes_on_the_results": {"notes": ["Within 1.5 eV of the Fermi level the density of states, per eV and atom and averaged over about 0.1 eV, is highest (3.29) at the lower end of that range. Within 1.5 eV of the Fermi level it is lowest (0.23) at +0.80 eV.", "The remaining notes are on the crystal's structure and ground state.", "Only some starts reach its moments, and DFT often gives such a metal moments that the real one lacks, so this one's may not be real."]}, "run_times": {"this_property": ["Our DFT code, r²SCAN single point with density of states (8 atoms, 9×9×9 k-mesh, 17×17×17 k-mesh for the density of states, spin-polarised): 2.1 min on 16 vCPUs (Intel Xeon)."]}}